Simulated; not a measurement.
{"formula": "PdCu5Au6", "space_group": "Immm", "property": "plasma frequency and Fermi velocity", "method": {"name": "r²SCAN", "program": "The DFT code and BoltzTraP2 26.3.1", "known_error": "In our tests on 28 metals, its plasma frequencies missed the measured ones by 13% in the median and were mostly too high, most of all in the magnets Fe and FeSn, at 1.7 and 2.6 times the measured."}, "notes": ["BoltzTraP2 interpolated the bands from 4063 irreducible k-points. The sums over the Fermi surface are at 300 K, without spin–orbit coupling. The plasma frequency is Drude's, unscreened. All electrons are taken to have one mean free path λ, which isn't calculated. Correlations that make electrons heavier are left out."], "values": {"plasma_frequency_eV": 7.29, "rms_fermi_velocity_1e5_m_per_s": 10.3, "resistivity_times_mean_free_path_1e-16_ohm_m2": 9.95, "lowest_plasma_frequency_eV": 7.08, "highest_plasma_frequency_eV": 7.55, "resistivity_times_mean_free_path_along_best_axis_1e-16_ohm_m2": 9.23, "resistivity_times_mean_free_path_along_worst_axis_1e-16_ohm_m2": 10.6}, "structure": {"cell": {"a": 4.056, "b": 7.277, "c": 12.054}, "sites": [["Pd", "2a", 0, 0, 0], ["Cu", "2d", 0.5, 0, 0.5], ["Cu", "4i", 0, 0, 0.3273], ["Cu", "4j", 0.5, 0, 0.1602], ["Au", "4h", 0, 0.2343, 0.5], ["Au", "8l", 0, 0.2601, 0.1689]], "relaxed_in": "r²SCAN", "starting_structure": "a calculated one from the Alexandria database"}, "ground_state": {"method": "r²SCAN", "program": "dft", "energy_above_hull_meV_per_atom": 6, "magnetic_order": "none"}, "notes_on_the_results": {"notes": ["The plasma frequency is 7.55 eV along c, 7.22 along a and 7.08 along b, with a root mean square of 7.29. On their own k-mesh, these sums have 0.28 states per eV and atom at the Fermi level.", "The resistivity times λ is 9.23 × 10⁻¹⁶ Ω m² along c, 10.1 along a and 10.6 along b, with a harmonic mean of 9.95."]}, "run_times": {"this_property": ["r²SCAN single point with band energies, 15 runs (12 atoms, 240 k-points): from 13 s (bands at 93 k-points) to 37 s (bands at 677 k-points) on 16 vCPUs (AMD EPYC), summing to 6.2 min.", "BoltzTraP2, band interpolation and Boltzmann transport, 4 runs (12 atoms): from 13 s (7 bands, 93 irreducible k-points) to 20 s (7 bands, 1,319 irreducible k-points) on 4 vCPUs (Intel Xeon), summing to 62 s.", "BoltzTraP2, band interpolation and Boltzmann transport (12 atoms, 7 bands, 4,063 irreducible k-points): 63 s on 32 vCPUs (AMD EPYC).", "Together these used 2.3 vCPU-hours."]}}